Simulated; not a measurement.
{"material": "amorphous La₆₂Si₃₈ oxide", "family": "amorphous high-κ oxides", "design": {"base": "La", "second": "Si", "second_percent": 38, "third": null, "third_percent": 0, "fourth": null, "fourth_percent": 0, "nitrogen": 0}, "nominal_atomic_percent": {"La": 23.05, "O": 62.83, "Si": 14.13}, "method": "One cell of this glass, which learned potentials quenched from the melt and DFT then relaxed. One cell's values scatter about the glass's. Springs kept the hot anions from pairing. So fast a quench leaves more disorder than a real glass has, and the composition may really crystallise or unmix. VASP then calculated the cells in r²SCAN+rVV10 at one k-point, without spin. A cell counts as relaxed if no force is over 0.15 eV/Å. A learned potential proposes how the ions follow a strain or a field, and directions in which it slides are pinned. That can leave one cell's modulus a fifth too high. The moduli are Voigt's averages, an upper bound. Neighbours are counted within 1.32 times the cation's usual distance to its three nearest anions, and their means are over the cations. The mean bond length averages each kind of bond's median. The formation energy is from the elements' crystals and molecules, whose runs had their own cutoff and k-meshes, with no correction. The electrons' responses are plain r²SCAN's. The spectrum is of independent electrons on a finer mesh, with the empty bands raised by HSE06's shift. Tauc's line is fitted where α is 30,000 to 200,000 per cm, and no gap is given where it ends well below the cells' lowest transitions. The index is at 633 nm, from ε∞ in a finite field, with that spectrum's dispersion.", "check_against_measurements": {"summary": "Against measurements on dense films and bulk glasses of oxides and oxynitrides, this method's mean error, and its root-mean-square error in a change, were: density 1% low and 5% (45 cases); Young's modulus 18% low and 21% (29 cases); index 1% high and 3% (34 cases); dielectric constant κ 3% low and 37% (76 cases); Tauc gap 13% low and 23% (31 cases, and 1 with no value). Over amorphous materials of all sorts, they were 1% high and 2% for 50 bond lengths, and 1% high and 13% for 53 coordination numbers. No formation energy or thermal conductivity was compared.", "properties": {"density": {"bar": "met", "least_change_taken_as_resolved": "12%"}, "Young's modulus": {"bar": "missed, with an error in a change of 21% (23% among films), against a bar of 11% and 64% for predicting no change", "least_change_taken_as_resolved": "26%"}, "refractive index": {"bar": "missed, with an error in a change of 4.1% among films, against a bar of 3.5% and 19% for predicting no change", "least_change_taken_as_resolved": "7%"}, "dielectric constant κ": {"bar": "missed, with an error in a change of 37% (45% among films), against a bar of 15% and 90% for predicting no change", "least_change_taken_as_resolved": "57%"}, "Tauc gap": {"bar": "missed, with an error in a change of 23%, against a bar of 9% and 39% for predicting no change", "least_change_taken_as_resolved": "26%"}, "mean bond length": {"bar": "missed, with an error in a change of 2.7% among films, against a bar of 2% and 22% for predicting no change", "least_change_taken_as_resolved": "4%"}, "mean coordination number": {"bar": "missed, with an error in a change of 13% (15% among films), against a bar of 10% and 69% for predicting no change", "least_change_taken_as_resolved": "17%"}}}, "atoms_in_the_cell": {"La": 24, "O": 64, "Si": 14}, "density_g_per_cm3": 5.164, "youngs_modulus_gpa": 70.555, "mean_coordination": 5.816, "mean_bond_length_angstrom": 2.281, "formation_energy_ev_per_atom": -3.509, "bulk_modulus_gpa": 82.724, "shear_modulus_gpa": 25.981, "failures": [], "structure_from_the_learned_potential": {"cubic_cell_side_angstrom": 11.553, "positions_angstrom": {"La": [[0.693, 4.946, 1.613], [2.817, 10.584, 11.11], [6.384, 4.34, 5.543], [0.929, 10.679, 6.552], [0.779, 1.1, 2.69], [9.079, 10.256, 8.327], [9.583, 3.053, 10.059], [4.516, 3.442, 9.324], [5.123, 6.447, 1.51], [10.38, 1.97, 6.248], [2.978, 1.815, 5.453], [10.914, 8.12, 11.279], [2.913, 5.536, 6.709], [6.114, 0.716, 10.689], [8.633, 2.292, 2.233], [6.865, 0.671, 4.968], [5.772, 10.21, 2.336], [4.617, 10.889, 7.698], [11.148, 5.95, 7.65], [8.069, 7.448, 3.491], [9.907, 10.515, 4.024], [5.368, 7.882, 9.5], [4.144, 8.677, 4.939], [4.542, 2.305, 1.996]], "O": [[9.101, 1.185, 4.297], [5.726, 7.891, 3.11], [10.888, 3.333, 3.167], [2.265, 10.252, 8.652], [6.615, 1.174, 2.614], [10.575, 4.36, 5.73], [7.924, 9.732, 3.406], [0.88, 1.215, 7.766], [7.677, 10.553, 0.488], [4.469, 1.185, 8.997], [0.621, 1.055, 5.008], [8.818, 8.287, 0.711], [7.55, 9.029, 9.881], [0.499, 8.386, 8.208], [7.001, 2.563, 9.127], [10.297, 8.188, 4.472], [8.651, 1.201, 11.359], [8.413, 8.748, 6.746], [10.192, 11.018, 6.444], [5.246, 2.732, 11.395], [11.438, 3.001, 0.036], [1.232, 6.352, 11.383], [2.577, 8.075, 9.967], [3.17, 9.156, 2.709], [10.803, 5.846, 3.568], [9.139, 4.97, 8.62], [10.012, 10.436, 10.754], [2.912, 5.665, 2.378], [7.007, 0.214, 7.7], [3.092, 8.065, 7.36], [7.791, 6.083, 10.656], [7.086, 6.746, 5.579], [1.398, 0.785, 0.188], [8.561, 4.346, 3.94], [1.186, 9.275, 0.919], [2.684, 4.105, 4.606], [1.827, 5.809, 8.877], [8.477, 3.917, 0.445], [5.774, 8.563, 7.136], [7.76, 2.502, 6.524], [2.894, 1.305, 3.212], [7.286, 6.809, 8.215], [6.1, 8.402, 0.354], [4.006, 6.294, 4.784], [0.93, 7.666, 3.022], [4.813, 10.007, 9.826], [3.909, 5.986, 10.639], [3.073, 10.987, 5.985], [0.782, 10.263, 3.382], [11.488, 3.557, 8.378], [9.763, 7.343, 9.239], [5.257, 2.298, 5.154], [9.206, 1.353, 8.371], [5.421, 10.487, 4.62], [9.94, 0.047, 1.723], [2.501, 3.282, 7.501], [4.546, 0.02, 0.748], [4.981, 4.802, 7.355], [10.079, 5.955, 0.607], [0.764, 6.779, 5.609], [7.459, 6.002, 1.681], [2.227, 3.14, 1.005], [5.052, 4.514, 3.217], [1.953, 2.643, 9.903]], "Si": [[11.525, 7.179, 4.271], [3.595, 5.106, 3.732], [7.584, 8.966, 11.495], [1.562, 9.131, 2.502], [8.502, 5.532, 0.539], [2.383, 6.425, 10.268], [9.213, 11.312, 0.304], [1.287, 2.651, 8.379], [2.066, 8.643, 8.475], [7.163, 7.764, 6.827], [10.162, 4.426, 4.17], [8.499, 6.327, 9.206], [1.373, 2.363, 11.418], [7.655, 1.711, 7.933]]}}, "structure_relaxed_by_dft": {"cubic_cell_side_angstrom": 11.517, "positions_angstrom": {"La": [[0.688, 4.945, 1.618], [2.807, 10.573, 11.027], [6.369, 4.299, 5.582], [0.932, 10.588, 6.456], [0.764, 1.079, 2.652], [9.11, 10.163, 8.313], [9.55, 3.054, 10.031], [4.532, 3.439, 9.265], [5.11, 6.428, 1.503], [10.363, 1.96, 6.241], [2.92, 1.811, 5.448], [10.884, 8.092, 11.255], [2.908, 5.556, 6.68], [6.108, 0.684, 10.611], [8.579, 2.291, 2.234], [6.845, 0.651, 4.996], [5.752, 10.191, 2.329], [4.599, 10.887, 7.633], [11.113, 5.932, 7.628], [8.047, 7.435, 3.489], [9.877, 10.5, 4.011], [5.351, 7.853, 9.463], [4.147, 8.631, 4.928], [4.476, 2.289, 1.921]], "O": [[9.059, 1.188, 4.289], [5.717, 7.87, 3.107], [10.839, 3.313, 3.143], [2.238, 10.247, 8.612], [6.548, 1.211, 2.67], [10.526, 4.355, 5.712], [7.892, 9.731, 3.404], [0.963, 1.236, 7.645], [7.656, 10.535, 0.501], [4.437, 1.173, 8.977], [0.577, 1.017, 4.94], [8.786, 8.263, 0.758], [7.542, 9.012, 9.859], [0.455, 8.386, 8.197], [6.977, 2.552, 9.089], [10.26, 8.18, 4.435], [8.62, 1.211, 11.326], [8.37, 8.732, 6.699], [10.17, 10.992, 6.422], [5.25, 2.709, 11.334], [11.389, 3.014, 0.033], [1.233, 6.341, 11.364], [2.571, 8.064, 9.928], [3.179, 9.079, 2.693], [10.72, 5.83, 3.544], [9.115, 4.975, 8.61], [9.992, 10.397, 10.727], [2.954, 5.602, 2.346], [6.998, 0.186, 7.709], [3.03, 8.065, 7.297], [7.747, 6.1, 10.636], [7.06, 6.7, 5.559], [1.393, 0.792, 0.174], [8.499, 4.302, 3.936], [1.2, 9.269, 0.896], [2.641, 4.088, 4.594], [1.815, 5.801, 8.848], [8.453, 3.913, 0.446], [5.724, 8.532, 7.094], [7.812, 2.481, 6.519], [2.876, 1.292, 3.204], [7.253, 6.805, 8.193], [6.067, 8.391, 0.362], [4.023, 6.248, 4.755], [0.912, 7.592, 2.955], [4.813, 9.981, 9.758], [3.914, 5.977, 10.609], [3.05, 10.932, 5.92], [0.79, 10.176, 3.398], [11.451, 3.536, 8.33], [9.729, 7.361, 9.208], [5.211, 2.216, 5.456], [9.209, 1.316, 8.392], [5.415, 10.444, 4.629], [9.935, 0.069, 1.721], [2.531, 3.324, 7.479], [4.53, 0.023, 0.724], [4.98, 4.878, 7.37], [10.055, 5.948, 0.598], [0.756, 6.771, 5.577], [7.433, 5.981, 1.698], [2.215, 3.141, 1.001], [5.053, 4.401, 3.256], [1.954, 2.643, 9.86]], "Si": [[11.476, 7.152, 4.233], [3.604, 5.045, 3.721], [7.565, 8.941, 11.475], [1.57, 9.071, 2.476], [8.474, 5.53, 0.544], [2.379, 6.412, 10.242], [9.195, 11.287, 0.306], [1.31, 2.661, 8.329], [2.031, 8.633, 8.446], [7.123, 7.741, 6.796], [10.104, 4.402, 4.151], [8.467, 6.337, 9.186], [1.359, 2.374, 11.368], [7.666, 1.68, 7.924]]}}, "run_times": ["melt and quench on the learned potential PET-MAD-S 1.6 (with VASP's single points, to correct its pressure), 6 runs (97 to 102 atoms): 7,015 to 8,743 s each on 4 vCPUs (AMD EPYC).", "r²SCAN+rVV10 relaxation in VASP, 6 runs (97 to 102 atoms): 494 to 1,021 s each on 16 vCPUs (AMD EPYC, Intel Xeon).", "r²SCAN response to a field in VASP, 4 runs (97 to 102 atoms): 2,004 to 4,502 s each on 16 vCPUs (AMD EPYC).", "r²SCAN+rVV10 force constants in VASP, 4 runs (97 to 102 atoms): 1,014 to 1,413 s each on 16 vCPUs (AMD EPYC, Intel Xeon).", "r²SCAN+rVV10 elastic constants in VASP, 6 runs (97 to 102 atoms): 1,483 to 2,812 s each on 16 vCPUs (AMD EPYC, Intel Xeon).", "HSE06 levels in VASP, 4 runs (97 to 102 atoms): 303 to 564 s each on 16 vCPUs (AMD EPYC, Intel Xeon).", "r²SCAN optical spectrum in VASP, 4 runs (97 to 102 atoms): 1,081 to 1,951 s each on 16 vCPUs (AMD EPYC)."]}